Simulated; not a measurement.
{"formula": "W9C4", "space_group": "R32", "property": "plasma frequency and Fermi velocity", "method": {"name": "r²SCAN", "program": "The DFT code and BoltzTraP2 26.3.1", "known_error": "In our tests on 28 metals, its plasma frequencies missed the measured ones by 13% in the median and were mostly too high, most of all in the magnets Fe and FeSn, at 1.7 and 2.6 times the measured."}, "notes": ["BoltzTraP2 interpolated the bands from 213 irreducible k-points. The sums over the Fermi surface are at 300 K, without spin–orbit coupling. The plasma frequency is Drude's, unscreened. All electrons are taken to have one mean free path λ, which isn't calculated. Correlations that make electrons heavier are left out."], "structure": {"cell": {"a": 8.989, "c": 14.209}, "sites": [["W", "18f", 0.1056, 0.8926, 0.25], ["W", "18f", 0.109, 0.2211, 0.9148], ["W", "18f", 0.109, 0.8877, 0.5857], ["C", "3a", 0, 0, 0], ["C", "3b", 0, 0, 0.5], ["C", "9d", 0.3341, 0, 0], ["C", "9e", 0.6679, 0, 0.5]], "relaxed_in": "r²SCAN", "starting_structure": "a calculated one from the Alexandria database"}, "values": {"plasma_frequency_eV": 3.0, "rms_fermi_velocity_1e5_m_per_s": 3.38, "resistivity_times_mean_free_path_1e-16_ohm_m2": 19.7, "lowest_plasma_frequency_eV": 2.96, "highest_plasma_frequency_eV": 3.02, "resistivity_times_mean_free_path_along_best_axis_1e-16_ohm_m2": 19.6, "resistivity_times_mean_free_path_along_worst_axis_1e-16_ohm_m2": 20.0}, "ground_state": {"method": "r²SCAN", "program": "dft", "energy_above_hull_meV_per_atom": 119, "magnetic_order": "none"}, "notes_on_the_results": {"notes": ["The plasma frequency is 3.02 eV in the ab plane and 2.96 along c, with a root mean square of 3.00. On their own k-mesh, these sums have 0.38 states per eV and atom at the Fermi level.", "The resistivity times λ is 19.6 × 10⁻¹⁶ Ω m² in the ab plane and 20.0 along c, with a harmonic mean of 19.7."]}, "run_times": {"this_property": ["r²SCAN single point with band energies, 5 runs (26 atoms, 175 k-points): from 20 s (bands at 35 k-points) to 1.8 min (bands at 320 k-points) on 16 vCPUs (AMD EPYC), summing to 5.4 min.", "BoltzTraP2, band interpolation and Boltzmann transport, 3 runs (26 atoms, 10 bands): from 2 s (35 irreducible k-points) to 3 s (213 irreducible k-points) on 4 vCPUs (AMD EPYC), summing to 7 s.", "Together these used 86 vCPU-minutes."]}}